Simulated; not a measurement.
{"formula": "Sr5Ge2N6", "space_group": "C2/c", "property": "surface energy and band edges", "of": {"face": "(1 1 -1)", "termination": "Sr, with N at 0.38 Å beneath it as cut"}, "method": {"name": "r²SCAN on a slab, with HSE06 for the band edges that are marked so", "program": "dft", "known_error": "In our tests on ten faces, ionisation energies were on average 0.4 eV off in HSE06 and 0.8 in r²SCAN, and up to 1.1 and 1.7 too low (MgO), and seven faces' affinities 0.3 and 0.4 eV off on average, and up to 0.9 and 1.2; the surface energy is untested."}, "notes": ["The band edges are the crystal's own, and leave out the face's states in the gap.", "The cut isn't flat, but goes round some atoms.", "The slab is bare and stoichiometric. A learned potential (PET-OMat) chose its cut and starting positions, from which r²SCAN relaxed it, with its middle held. A reconstruction may have been missed.", "The remaining notes are on the crystal's structure and ground state.", "The gap in r²SCAN is typically 20 to 30% too narrow, by our tests."], "caution": "Some of these results are doubtful; see the notes after them.", "values": {"surface_energy_J_per_m2": 0.86, "ionisation_energy_eV": 2.45, "electron_affinity_eV": 0.59, "ionisation_energy_hse06_eV": 2.85, "electron_affinity_hse06_eV": 0.34, "gap_at_face_eV": 1.24, "empty_surface_states_below_conduction_bottom_eV": 0.62, "tensile_surface_stress_averaged_over_directions_N_per_m": 0.7, "outer_atoms_move_out_from_slab_middle_A": {"Sr": 0.03}}, "structure": {"cell": {"a": 10.381, "b": 6.556, "c": 13.561, "beta": 100.17}, "sites": [["Sr", "4e", 0, 0.1215, 0.25], ["Sr", "8f", 0.0581, 0.2344, 0.9968], ["Sr", "8f", 0.1553, 0.4122, 0.7155], ["Ge", "8f", 0.223, 0.3746, 0.4239], ["N", "8f", 0.0564, 0.4613, 0.373], ["N", "8f", 0.1484, 0.0435, 0.6483], ["N", "8f", 0.2169, 0.0744, 0.4364]], "relaxed_in": "r²SCAN", "starting_structure": "a calculated one from the Materials Project", "slab": {"atoms": 78, "thickness_A": 15.8, "surface_cell": {"a": 6.14, "b": 14.03, "gamma": 87.5}}}, "ground_state": {"method": "r²SCAN", "program": "dft", "energy_above_hull_meV_per_atom": 0, "magnetic_order": "none"}, "notes_on_the_results": {"notes": ["The lowest of the face's empty states lies only 1.20 eV under the vacuum level, and so may reach well outside the face.", "The cut breaks 13.9 Sr–N (2.49 to 2.82 Å) bonds per nm², besides 2.3 Sr–N (3.24 Å) contacts, for the two new faces together."]}, "run_times": {"this_property": ["The learned potential PET-OMat, first guess at the structure, which DFT may not use (26 atoms): 12 s on 4 vCPUs (Intel Xeon).", "The learned potential PET-OMat, screening and relaxations of candidate slabs, 5 runs: from 67 s (at most 128 atoms, 1 face) to 9.7 min (at most 128 atoms, 13 faces) on 16 vCPUs, summing to 19 min.", "r²SCAN relaxation in a fixed cell, 8 runs (cell with vacuum): from 14 s (26 atoms, 9 k-points, 7 steps) to 3.2 min (104 atoms, 12 k-points, 7 steps) on 16 vCPUs (AMD EPYC), summing to 7.6 min.", "r²SCAN single point, 9 runs: from 11 s (26 atoms, 16 k-points, cell with vacuum) to 2.2 min (104 atoms, 15 k-points, cell with vacuum) on 16 vCPUs (AMD EPYC), summing to 6.6 min.", "r²SCAN single point, 6 runs: from 18 s (26 atoms, 4 k-points, cell with vacuum) to 43 s (26 atoms, 40 k-points) on 4 vCPUs, summing to 3.3 min.", "r²SCAN single point with band energies, 4 runs (cell with vacuum): from 40 s (52 atoms, 16 k-points, bands at 20 k-points) to 2.8 min (104 atoms, 15 k-points, bands at 14 k-points) on 16 vCPUs (AMD EPYC), summing to 6.7 min.", "r²SCAN single point with band energies, 2 runs (26 atoms, bands at 1 k-point): 10 s (24 k-points) and 18 s (30 k-points) on 4 vCPUs (AMD EPYC).", "HSE06 single point with band energies (26 atoms, 30 k-points, bands at 3 k-points): 51 s on 16 vCPUs (AMD EPYC).", "HSE06 single point, 3 runs (cell with vacuum): from 3.5 min (26 atoms, 4 k-points) to 11 min (52 atoms, 2 k-points) on 16 vCPUs (AMD EPYC), summing to 25 min.", "Together these used 18 vCPU-hours.", "These runs were for 4 cuts of its faces together."]}}